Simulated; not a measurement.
{"formula": "AgNiCoF6", "space_group": "C2/c", "property": "infrared spectrum", "method": {"name": "r²SCAN+U (U = 2.4 eV on Ni and 2.3 eV on Co), from the harmonic vibrations at Γ and the Born charges, with those charges from Berry phases, and with the electronic permittivity in HSE06", "program": "dft", "known_error": "In our tests of r²SCAN on 200 measured infrared and Raman lines of 41 crystals, half of the frequencies were within 1.6% and nine in ten within 7%, soft ones worst, but no intensity was compared with a measurement; none of those tests was on a magnet."}, "notes": ["In our tests HSE06's electronic permittivity was 5% below the measured one in MnO, and 7 to 25% below PBEsol+U's in four oxides.", "By symmetry, the optical modes are 11Ag + 13Bg, seen in Raman spectra alone; and 13Au + 14Bu, seen in infrared spectra alone.", "Only a few kinds of bond are examined in naming a mode's motion, so it may also stretch others.", "The lines are at their harmonic, transverse frequencies. Stability away from Γ wasn't calculated. Intensities are areas, averaged over directions and for a mole of the formula as it's written. A relative one has the largest as 100, and is null where symmetry forbids the line. Brackets give the direction of the field that is absorbed. Only the main shares of the kinetic energy are given.", "The remaining notes are on the crystal's structure and ground state.", "The crystal's structure is within 0.1 Å of space group P-31c.", "In our tests on five chlorides and bromides, the gap in r²SCAN with a U was up to 1.5 eV too narrow. We have tested no fluoride, whose gap may be several eV too narrow.", "r²SCAN+U can choose the wrong magnetic order, or give one to a crystal that really has none.", "With a U, an order of the d orbitals can distort a crystal far more than it really does."], "caution": "Some of these results are doubtful; see the notes after them.", "structure": {"cell": {"a": 5.242, "b": 9.094, "c": 10.004, "beta": 90.52}, "sites": [["Ag", "4a", 0, 0, 0], ["Ni", "4e", 0, 0.3301, 0.25], ["Co", "4e", 0, 0.6653, 0.25], ["F", "8f", 0.1343, 0.4963, 0.8537], ["F", "8f", 0.1761, 0.1882, 0.8547], ["F", "8f", 0.1912, 0.1803, 0.3569]], "relaxed_in": "r²SCAN+U (U = 2.4 eV on Ni and 2.3 eV on Co)", "starting_structure": "a calculated one from the Alexandria database"}, "values": {"infrared_active_lines": 27, "strongest_line_cm-1": 387, "its_intensity_km_per_mol": 625, "total_intensity_km_per_mol": 2516, "highest_polar_longitudinal_frequency_cm-1": 555, "lines": [{"frequency_cm-1": 49, "symmetry": "Bg", "relative_intensity": null, "raman_active": true, "kinetic_energy": "F 49%, Ni 27%, Co 23%"}, {"frequency_cm-1": 51, "symmetry": "Ag", "relative_intensity": null, "raman_active": true, "kinetic_energy": "F 49%, Ni 26%, Co 25%"}, {"frequency_cm-1": 73, "symmetry": "Bg", "relative_intensity": null, "raman_active": true, "kinetic_energy": "F 56%, Co 22%, Ni 22%"}, {"frequency_cm-1": 79, "symmetry": "Bu (⊥ b)", "relative_intensity": 0, "raman_active": false, "kinetic_energy": "Ag 94%"}, {"frequency_cm-1": 80, "symmetry": "Au (∥ b)", "relative_intensity": 0, "raman_active": false, "kinetic_energy": "Ag 95%"}, {"frequency_cm-1": 90, "symmetry": "Bu (⊥ b)", "relative_intensity": 4, "raman_active": false, "kinetic_energy": "Ag 52%, F 43%"}, {"frequency_cm-1": 103, "symmetry": "Au (∥ b)", "relative_intensity": 2, "raman_active": false, "kinetic_energy": "Ag 87%"}, {"frequency_cm-1": 107, "symmetry": "Bu (⊥ b)", "relative_intensity": 2, "raman_active": false, "kinetic_energy": "Ag 67%, F 16%"}, {"frequency_cm-1": 108, "symmetry": "Au (∥ b)", "relative_intensity": 2, "raman_active": false, "kinetic_energy": "Ag 78%"}, {"frequency_cm-1": 126, "symmetry": "Bu (⊥ b)", "relative_intensity": 2, "raman_active": false, "kinetic_energy": "F 93%"}, {"frequency_cm-1": 131, "symmetry": "Au (∥ b)", "relative_intensity": 2, "raman_active": false, "kinetic_energy": "F 95%"}, {"frequency_cm-1": 138, "symmetry": "Bg", "relative_intensity": null, "raman_active": true, "kinetic_energy": "F 83%"}, {"frequency_cm-1": 140, "symmetry": "Ag", "relative_intensity": null, "raman_active": true, "kinetic_energy": "F 98%"}, {"frequency_cm-1": 151, "symmetry": "Bg", "relative_intensity": null, "raman_active": true, "kinetic_energy": "Ni 42%, F 39%, Co 19%"}, {"frequency_cm-1": 157, "symmetry": "Bu (⊥ b)", "relative_intensity": 0, "raman_active": false, "kinetic_energy": "Ni 52%, Co 25%, F 21%"}, {"frequency_cm-1": 191, "symmetry": "Bg", "relative_intensity": null, "raman_active": true, "kinetic_energy": "F 80%, Co 18%"}, {"frequency_cm-1": 193, "symmetry": "Bu (⊥ b)", "relative_intensity": 4, "raman_active": false, "kinetic_energy": "F 75%"}, {"frequency_cm-1": 193, "symmetry": "Au (∥ b)", "relative_intensity": 8, "raman_active": false, "kinetic_energy": "F 90%"}, {"frequency_cm-1": 199, "symmetry": "Ag", "relative_intensity": null, "raman_active": true, "kinetic_energy": "F 93%"}, {"frequency_cm-1": 202, "symmetry": "Bu (⊥ b)", "relative_intensity": 3, "raman_active": false, "kinetic_energy": "F 73%"}, {"frequency_cm-1": 203, "symmetry": "Au (∥ b)", "relative_intensity": 4, "raman_active": false, "kinetic_energy": "F 93%"}, {"frequency_cm-1": 207, "symmetry": "Bg", "relative_intensity": null, "raman_active": true, "kinetic_energy": "F 81%, Ni 16%"}, {"frequency_cm-1": 212, "symmetry": "Ag", "relative_intensity": null, "raman_active": true, "kinetic_energy": "F 92%"}, {"frequency_cm-1": 216, "symmetry": "Bu (⊥ b)", "relative_intensity": 4, "raman_active": false, "kinetic_energy": "F 85%"}, {"frequency_cm-1": 218, "symmetry": "Bg", "relative_intensity": null, "raman_active": true, "kinetic_energy": "F 87%"}, {"frequency_cm-1": 264, "symmetry": "Ag", "relative_intensity": null, "raman_active": true, "kinetic_energy": "Co 37%, Ni 33%, F 30%"}, {"frequency_cm-1": 267, "symmetry": "Au (∥ b)", "relative_intensity": 0, "raman_active": false, "kinetic_energy": "Ni 36%, Co 36%, F 27%"}, {"frequency_cm-1": 274, "symmetry": "Bu (⊥ b)", "relative_intensity": 0, "raman_active": false, "kinetic_energy": "F 39%, Co 32%, Ni 29%"}, {"frequency_cm-1": 276, "symmetry": "Bg", "relative_intensity": null, "raman_active": true, "kinetic_energy": "F 49%, Co 28%, Ni 23%"}, {"frequency_cm-1": 296, "symmetry": "Ag", "relative_intensity": null, "raman_active": true, "kinetic_energy": "F 96%", "motion": "stretches Ni–F"}, {"frequency_cm-1": 300, "symmetry": "Bg", "relative_intensity": null, "raman_active": true, "kinetic_energy": "F 92%", "motion": "stretches Ni–F"}, {"frequency_cm-1": 301, "symmetry": "Au (∥ b)", "relative_intensity": 0, "raman_active": false, "kinetic_energy": "F 96%", "motion": "stretches Ni–F"}, {"frequency_cm-1": 325, "symmetry": "Bu (⊥ b)", "relative_intensity": 2, "raman_active": false, "kinetic_energy": "F 95%"}, {"frequency_cm-1": 330, "symmetry": "Ag", "relative_intensity": null, "raman_active": true, "kinetic_energy": "F 99%", "motion": "stretches Co–F"}, {"frequency_cm-1": 348, "symmetry": "Au (∥ b)", "relative_intensity": 0, "raman_active": false, "kinetic_energy": "F 99%", "motion": "stretches Co–F"}, {"frequency_cm-1": 373, "symmetry": "Bu (⊥ b)", "relative_intensity": 8, "raman_active": false, "kinetic_energy": "F 79%, Ni 21%", "motion": "stretches Ni–F"}, {"frequency_cm-1": 373, "symmetry": "Bg", "relative_intensity": null, "raman_active": true, "kinetic_energy": "F 79%, Ni 20%", "motion": "stretches Ni–F"}, {"frequency_cm-1": 382, "symmetry": "Bg", "relative_intensity": null, "raman_active": true, "kinetic_energy": "F 71%, Ni 19%", "motion": "stretches Ni–F"}, {"frequency_cm-1": 383, "symmetry": "Bu (⊥ b)", "relative_intensity": 98, "raman_active": false, "kinetic_energy": "F 69%, Ni 18%", "motion": "stretches Ni–F"}, {"frequency_cm-1": 384, "symmetry": "Ag", "relative_intensity": null, "raman_active": true, "kinetic_energy": "F 72%, Ni 21%", "motion": "stretches Ni–F"}, {"frequency_cm-1": 387, "symmetry": "Au (∥ b)", "relative_intensity": 100, "raman_active": false, "kinetic_energy": "F 70%, Ni 19%", "motion": "stretches Ni–F"}, {"frequency_cm-1": 422, "symmetry": "Ag", "relative_intensity": null, "raman_active": true, "kinetic_energy": "F 99%", "motion": "stretches Ni–F"}, {"frequency_cm-1": 424, "symmetry": "Au (∥ b)", "relative_intensity": 0, "raman_active": false, "kinetic_energy": "F 99%", "motion": "stretches Ni–F"}, {"frequency_cm-1": 439, "symmetry": "Bu (⊥ b)", "relative_intensity": 90, "raman_active": false, "kinetic_energy": "F 63%, Co 31%", "motion": "stretches Co–F"}, {"frequency_cm-1": 446, "symmetry": "Bg", "relative_intensity": null, "raman_active": true, "kinetic_energy": "F 73%, Co 24%", "motion": "stretches Co–F"}, {"frequency_cm-1": 446, "symmetry": "Ag", "relative_intensity": null, "raman_active": true, "kinetic_energy": "F 97%", "motion": "stretches Co–F"}, {"frequency_cm-1": 452, "symmetry": "Au (∥ b)", "relative_intensity": 4, "raman_active": false, "kinetic_energy": "F 100%", "motion": "stretches Co–F"}, {"frequency_cm-1": 460, "symmetry": "Bu (⊥ b)", "relative_intensity": 30, "raman_active": false, "kinetic_energy": "F 77%, Co 20%", "motion": "stretches Co–F"}, {"frequency_cm-1": 464, "symmetry": "Ag", "relative_intensity": null, "raman_active": true, "kinetic_energy": "F 73%, Co 25%", "motion": "stretches Co–F"}, {"frequency_cm-1": 473, "symmetry": "Au (∥ b)", "relative_intensity": 33, "raman_active": false, "kinetic_energy": "F 74%, Co 23%", "motion": "stretches Co–F"}, {"frequency_cm-1": 485, "symmetry": "Bg", "relative_intensity": null, "raman_active": true, "kinetic_energy": "F 60%, Co 33%", "motion": "stretches Co–F"}]}, "ground_state": {"method": "r²SCAN+U", "program": "dft", "energy_above_hull_meV_per_atom": 35, "magnetic_order": "antiferromagnetic"}, "notes_on_the_results": {"notes": ["The second strongest line, at 383 cm⁻¹, is 98% as strong as the strongest, so a small error could make them change places.", "The Born charges, as means over directions and each element's atoms, are 1.08 for Ag, 2.08 for Ni, 3.63 for Co and −1.13 for F. A line's dipole needn't follow from the mean Born charges, since their principal values run from 0.77 to 1.47 for Ag, from 1.16 to 2.64 for Ni and from −1.92 to −0.38 for F.", "The remaining notes are on the crystal's structure and ground state.", "The crystal's relaxation began in space group P-31c with 18 atoms in the primitive cell, and didn't keep that symmetry."]}, "run_times": {"this_property": ["r²SCAN+U finite-difference Γ-point phonons with their ground state (36 atoms, 90 k-points, spin-polarised): 52 min on 16 vCPUs (AMD EPYC).", "r²SCAN+U single point with Berry-phase polarisation, 28 runs (36 atoms, 112 k-points, spin-polarised): 42 s to 9.9 min each on 16 vCPUs, summing to 99 min.", "HSE06 single point (36 atoms, 20 k-points, spin-polarised): 34 min on 16 vCPUs (Intel Xeon).", "HSE06 DFPT permittivity and Born charges with their ground state, stopped by an error (36 atoms, 20 k-points, spin-polarised): 65 min on 32 vCPUs (Intel Xeon).", "HSE06 DFPT permittivity and Born charges with their ground state (36 atoms, 20 k-points, spin-polarised): 4.3 h on 32 vCPUs (Intel Xeon).", "Together these used 220 vCPU-hours."]}}